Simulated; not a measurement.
{"formula": "La2Mg6Ag3", "space_group": "P-62m", "property": "electric field gradients and quadrupole couplings", "method": {"name": "r²SCAN", "program": "dft", "known_error": "In our tests on 74 crystals, none a known magnet or with a U, 83 quadrupole couplings lay typically 10% from the measured ones, but small ones can be far off, and in four salts with nearly degenerate d orbitals Fe's Mössbauer splittings were mostly 1.6 to 3 times too large."}, "notes": ["The gradients are for atoms at rest. Vzz is the tensor's principal value of largest size. A coupling is the size of eQVzz/h, for the isotope's tabulated quadrupole moment Q (Stone, IAEA, INDC(NDS)-0833, 2021). A site's number counts its element's sites in the structure's order.", "The gradients are those of the magnetic state, whose order, uneven filling of the orbitals or slight distortion can give a site a gradient or an asymmetry that the structure's symmetry forbids. Where it makes a site's atoms differ, the largest is given. An NQR line leaves out the hyperfine field of that order, which would split it."], "caution": "Some of these results are doubtful; see the notes after them.", "values": {"sites": {"La": {"Vzz_1e21_V_per_m2": -1.77, "asymmetry": 0.0, "Vzz_axis": "along c", "isotope": "139La", "quadrupole_coupling_size_MHz": 8.83, "highest_NQR_line_MHz": 1.89}, "Mg1": {"Vzz_1e21_V_per_m2": -0.48, "asymmetry": 0.25, "isotope": "25Mg", "quadrupole_coupling_size_MHz": 2.32, "highest_NQR_line_MHz": 0.687}, "Mg2": {"Vzz_1e21_V_per_m2": -0.72, "asymmetry": 0.77, "isotope": "25Mg", "quadrupole_coupling_size_MHz": 3.46, "highest_NQR_line_MHz": 0.951}, "Ag": {"Vzz_1e21_V_per_m2": 1.11, "asymmetry": 0.48}}}, "structure": {"cell": {"a": 8.589, "c": 4.305}, "sites": [["La", "2c", "1/3", "2/3", 0], ["Mg", "3f", 0.2023, 0, 0], ["Mg", "3g", 0.7074, 0, 0.5], ["Ag", "3g", 0.39, 0, 0.5]], "relaxed_in": "r²SCAN", "starting_structure": "a calculated one from the Alexandria database"}, "ground_state": {"method": "r²SCAN", "program": "dft", "energy_above_hull_meV_per_atom": 100, "magnetic_order": "ferromagnetic", "kind_of_order_is_decided_in_this_method": false}, "notes_on_the_results": {"notes": ["At La, a coarser mesh of k-points changes the gradient by 10%.", "At Mg1, Mg2 and Ag, a coarser mesh of k-points may change the gradient by up to a quarter, or by 0.04 × 10²¹ V/m² where it is small.", "The remaining notes are on the crystal's structure and ground state.", "The magnetic order is undecided, since the lowest states are too close to rank with confidence. DFT often gives a metal weak moments that the real one lacks, so this one's may not be real."]}, "run_times": {"this_property": ["r²SCAN single point with electric field gradients, 2 runs (11 atoms, spin-polarised): 37 s (432 k-points) and 76 s (960 k-points) on 16 vCPUs (AMD EPYC)."]}}